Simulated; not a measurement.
{"formula": "BaTiO3", "space_group": "P4mm", "property": "an insulator's gap by GW with its levels iterated, and r²SCAN's screening held", "method": {"name": "evGW₀, starting from the crystal as relaxed in r²SCAN", "program": "VASP 6.6.1; our DFT code", "as_run": ["evGW₀, by VASP on top of our DFT code's G₀W₀, on the structure that r²SCAN relaxed in our DFT code, without spin–orbit coupling or phonons. The levels in G are iterated, while the orbitals and the screening stay r²SCAN's."], "by_quantity": ["band gap, least direct gap: evGW₀"], "in_general": "The quasiparticle levels are put back into the Green's function until they reproduce themselves, while the orbitals and the screening stay r²SCAN's. That suits s and p semiconductors, and fails where r²SCAN's bands are poor. Spin–orbit coupling and phonons are left out. On nine simple solids it missed measured gaps, with phonons' effect removed, by 0.1 eV on average and 0.4 at worst. Those tests extrapolated the basis, where this calculation takes our DFT code's correction for it, and their errors needn't hold where compact d or f levels form a band edge. Our DFT code calculates the first step and VASP the further cycles. Our own scripts extrapolate the first step in k-points, apply our DFT code's correction for the incomplete basis, add the cycles' change, and interpolate onto denser bands."}, "notes": ["evGW₀, by VASP on top of our DFT code's G₀W₀, on the structure that r²SCAN relaxed in our DFT code, without spin–orbit coupling or phonons. The levels in G are iterated, while the orbitals and the screening stay r²SCAN's."], "caution": "Some of these results are doubtful; see the notes after them.", "structure": {"cell": {"a": 3.972, "c": 4.113}, "sites": [["Ba", "1a", 0, 0, 0], ["Ti", "1b", 0.5, 0.5, 0.4819], ["O", "1b", 0.5, 0.5, 0.0391], ["O", "2c", 0.5, 0, 0.5221]], "relaxed_in": "r²SCAN", "starting_structure": "a measured one from the Crystallography Open Database"}, "values": {"band_gap_by_evGW₀_in_eV": 3.72, "least_direct_gap_by_evGW₀_in_eV": 4.22}, "notes_on_the_results": {"notes": ["Band gap by evGW₀: 3.72 eV, indirect, from A to Γ. The least direct gap is 4.22 eV, at Γ.", "Between the two edge states r²SCAN gives a gap of 2.23 eV, one step of GW from it gives 3.34 and evGW₀ gives 3.72.", "One step keeps only the share Z of the correction, 0.73 at the top and 0.75 at the bottom.", "Convergence: the first step is our DFT code's, extrapolated in its k-mesh, and with that program's own correction for its incomplete basis, which VASP's cycles lack. What the cycles add to it is VASP's, on 32 k-points with the screening cut off at 100 eV. The numerical error is about ±0.26 eV, its largest part from the first step. That error's share from the basis isn't measured for this crystal, but is taken as 40% of G₀W₀'s correction for it, and at least 0.25 eV, with more for the cycles.", "The compact d levels of Ti converge very slowly with the basis in GW, so where they form a band edge, the gap rests on our DFT code's correction for that basis, and may be off by a few tenths of an eV. But its accuracy isn't established for Ti, where the error may be larger."], "on_the_method": {"caveats": ["The compact d levels of Ti converge very slowly with the basis in GW, so where they form a band edge, the gap rests on our DFT code's correction for that basis, and may be off by a few tenths of an eV. But its accuracy isn't established for Ti, where the error may be larger.", "The numerical error is about ±0.26 eV, its largest part from the first step. That error's share from the basis isn't measured for this crystal, but is taken as 40% of G₀W₀'s correction for it, and at least 0.25 eV, with more for the cycles."], "uncertainty_of_the_calculation": {"band gap": "0.26 eV"}}}, "run_times": {"this_calculation": ["Our DFT code, G₀W₀@r²SCAN quasiparticle energies with their ground state, 2 runs (5 atoms, 167 bands, 100 eV screening cutoff): 39 s (32 k-points) and 4.0 min (128 k-points) on 4 vCPUs.", "Our DFT code, G₀W₀@r²SCAN quasiparticle energies without the basis correction, with their ground state (5 atoms, 128 k-points, 167 bands, 100 eV screening cutoff): 33 s on 4 vCPUs (Intel Xeon).", "Our DFT code, G₀W₀@r²SCAN quasiparticle energies with the basis correction, with their ground state (5 atoms, 128 k-points, 127 bands, 100 eV screening cutoff): 41 s on 4 vCPUs (Intel Xeon).", "Our DFT code, r²SCAN single point with band energies (5 atoms, 128 k-points, bands at 12 k-points): 2 s on 4 vCPUs (AMD EPYC)."]}}